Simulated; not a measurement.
{"formula": "Li4MgN3H3", "space_group": "Imm2", "property": "orbital make-up of the electronic states", "method": {"name": "r²SCAN, with Löwdin's projections of the states", "program": "our DFT code", "known_error": "In our tests on 61 crystals, our DFT code and VASP agreed within 0.05 eV on a centre and 1 point on a share nine times in ten, but another choice of orbitals often changes a share by 10 to 60% of itself, and typically moves a centre by 0.1 eV, or by 0.3 for an early metal's d and 0.7 for a metal's p."}, "notes": ["Our DFT code projects the states on free atoms' orbitals, made orthogonal by Löwdin's method, and our own script averages over energy, so counts and shares are approximate.", "A shell's centre is the mean energy of the middle 80% of its filled states, over all its element's atoms, and its marks are the means around their 10% and 90% points. Its count includes its share of the bonds, so a formally empty shell has one too.", "What a shell has below the lowest energy that is counted, as in the 2s bands of N, O and F, is left out, so its count can be short.", "Energies are from the valence-band top, and states are counted down to −12 eV. A shell may have gaps between its marks, so its centre is a mean and needn't be a level. Weight in a distant band can pull a mark far out, and the centre too.", "The shares of the highest filled and the lowest empty state are means over any states that are degenerate with them. Those within 0.3 eV can differ, since a flatter band nearby can outweigh that state.", "The remaining notes are on the crystal's structure and ground state.", "The gap in r²SCAN is typically 20 to 30% too narrow, by our tests."], "caution": "Some of these results are doubtful; see the notes after them.", "values": {"filled_shells": {"N 2p": {"electrons_per_atom": 4.8, "centre_eV": -2.12, "lower_mark_eV": -4.9, "upper_mark_eV": -0.7}, "H 1s": {"electrons_per_atom": 0.3, "centre_eV": -4.83, "lower_mark_eV": -5.5, "upper_mark_eV": -4.0}}, "shares_within_0.3_eV_of_the_valence_band_top_percent": {"N 2p": 96, "the rest": 4}, "shares_within_0.3_eV_of_the_conduction_band_bottom_percent": {"N 2p": 7, "H 1s": 7, "the rest": 86}, "shares_of_the_highest_filled_state_percent": {"N 2p": 98, "the rest": 2}, "shares_of_the_lowest_empty_state_percent": {"H 1s": 6, "N 2p": 4, "the rest": 91}}, "structure": {"cell": {"a": 3.647, "b": 10.578, "c": 4.727}, "sites": [["Li", "4d", 0, 0.3203, -0.0026], ["Li", "4d", 0, 0.3268, 0.5], ["Mg", "2a", 0, 0, 0.0256], ["N", "2b", 0, 0.5, 0.7309], ["N", "4d", 0, 0.1668, 0.7633], ["H", "2b", 0, 0.5, 0.9469], ["H", "4d", 0, 0.1061, 0.5934]], "relaxed_in": "r²SCAN", "starting_structure": "a calculated one from the Materials Project"}, "ground_state": {"method": "r²SCAN", "program": "our DFT code", "energy_above_hull_meV_per_atom": 0, "magnetic_order": "none"}, "notes_on_the_results": {"notes": ["The rest of the states lies in shells that aren't named, such as most elements' outer s, or in no orbital, as between the atoms. At the conduction-band bottom it is so large that the named shells are a poor description. Most metals' empty p shells aren't projected on, so their neighbours' counts and shares take in part of that weight."]}, "run_times": {"this_property": ["Our DFT code, r²SCAN single point with density of states (11 atoms, 7×7×7 k-mesh, 16×16×16 k-mesh for the density of states): 23 s on 16 vCPUs (Intel Xeon)."]}}